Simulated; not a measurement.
{"formula": "LaNi3GaB", "space_group": "P6/mmm", "property": "orbital make-up of the electronic states", "method": {"name": "r²SCAN, with Löwdin's projections of the states", "program": "our DFT code", "known_error": "In our tests on 61 crystals, our DFT code and VASP agreed within 0.05 eV on a centre and 1 point on a share nine times in ten, but another choice of orbitals often changes a share by 10 to 60% of itself, and typically moves a centre by 0.1 eV, or by 0.3 for an early metal's d and 0.7 for a metal's p."}, "notes": ["Our DFT code projects the states on free atoms' orbitals, made orthogonal by Löwdin's method, and our own script averages over energy, so counts and shares are approximate.", "A shell's centre is the mean energy of the middle 80% of its filled states, over all its element's atoms, and its marks are the means around their 10% and 90% points. Its count includes its share of the bonds, so a formally empty shell has one too.", "Energies are from the Fermi level, and states are counted down to −12 eV, or −17 for La 5d, Ga 4s, Ga 4p and B 2p. A shell may have gaps between its marks, so its centre is a mean and needn't be a level. Weight in a distant band can pull a mark far out, and the centre too.", "Densities of states are of both spins, and are converged to about 5%, except beside narrow peaks and in dips. Those at the Fermi level are averaged over about 0.1 eV, so beside a steep edge they take in its tail.", "The rest of the states lies in shells that aren't named, such as most elements' outer s, or in no orbital, as between the atoms. Most metals' empty p shells aren't projected on, so their neighbours' counts and shares take in part of that weight.", "The d shell of La is wide enough to take in part of the neighbours' states, so its weight in the filled states and at the Fermi level can be too high.", "The f shell of La is empty in the free atom, so its count is mixed in from other states, and its weight in the filled states and at the Fermi level depends much on the projection."], "values": {"filled_shells": {"La 5d": {"electrons_per_atom": 2.4, "centre_eV": -3.12, "lower_mark_eV": -7.6, "upper_mark_eV": -0.5}, "La 4f": {"electrons_per_atom": 0.2, "centre_eV": -2.24, "lower_mark_eV": -4.8, "upper_mark_eV": -0.5}, "Ni 3d": {"electrons_per_atom": 8.8, "centre_eV": -2.41, "lower_mark_eV": -4.1, "upper_mark_eV": -1.3}, "Ga 4s": {"electrons_per_atom": 1.1, "centre_eV": -7.19, "lower_mark_eV": -9.1, "upper_mark_eV": -4.1}, "Ga 4p": {"electrons_per_atom": 2.3, "centre_eV": -3.35, "lower_mark_eV": -7.0, "upper_mark_eV": -0.9}, "B 2p": {"electrons_per_atom": 2.7, "centre_eV": -4.19, "lower_mark_eV": -6.5, "upper_mark_eV": -1.3}}, "states_at_the_fermi_level_per_eV_per_atom": 0.62, "mean_states_per_eV_per_atom_in_ranges_from_the_fermi_level": {"−1.5 to 0 eV": 0.52, "−0.3 to 0 eV": 0.57, "0 to 0.3 eV": 0.66, "0 to 1.5 eV": 0.54}, "shares_at_the_fermi_level_percent": {"Ni 3d": 50, "La 5d": 23, "B 2p": 8, "Ga 4p": 7, "La 4f": 2, "Ga 4s": 1, "the rest": 9}, "states_at_the_fermi_level_per_eV_per_atom_of_its_element": {"La 5d": 0.87, "La 4f": 0.068, "Ni 3d": 0.61, "Ga 4s": 0.024, "Ga 4p": 0.28, "B 2p": 0.3}}, "structure": {"cell": {"a": 5.357, "c": 6.594}, "sites": [["La", "1a", 0, 0, 0], ["La", "1b", 0, 0, 0.5], ["Ni", "6i", 0.5, 0, 0.2989], ["Ga", "2c", "1/3", "2/3", 0], ["B", "2d", "1/3", "2/3", 0.5]], "relaxed_in": "r²SCAN", "starting_structure": "a calculated one, made by putting other elements into a structure from the Materials Project or the Crystallography Open Database and relaxing it with the learned potential PET-OMat"}, "ground_state": {"method": "r²SCAN", "program": "our DFT code", "energy_above_hull_meV_per_atom": 11, "magnetic_order": "none"}, "notes_on_the_results": {"notes": ["Within 1.5 eV of the Fermi level the density of states, per eV and atom and averaged over about 0.1 eV, is highest (1.33) at the lower end of that range. Within 1.5 eV of the Fermi level it is lowest (0.25) at +1.40 eV."]}, "run_times": {"this_property": ["Our DFT code, r²SCAN single point with density of states (12 atoms, 384 k-points, 1,960-point k-mesh for the density of states): 24 s on 16 vCPUs (AMD EPYC)."]}}